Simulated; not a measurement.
{"molecule": "CFCl", "what": "The cross section and rate for the ionisation of chlorofluoromethylene by electrons, with its polarisability, in the gas", "formula": "CClF", "about": "Each species is calculated as one molecule in vacuum, in its lowest form found. Molecules are chosen to fill series, and some have never been made.", "series": ["The ions of MFCl, in the gas", "The ions of CClX, in the gas", "The ions of CFX, in the gas", "The ions of CHₙFCl, in the gas", "The ions of CFₙCl, in the gas", "The ions of CF₂₋ₙClₙ, in the gas", "The ions of CFClₙ, in the gas", "The ions of CFClBrₙ, in the gas", "The ions of CFClIₙ, in the gas"], "method": {"structure": "The lowest form found of the neutral, a singlet, from starts that the learned potential OrbMol-v2 proposed. It was relaxed in ωB97X-D3(BJ), in PySCF.", "cross_section": "The binary-encounter-Bethe (BEB) model of Kim and Rudd (Phys. Rev. A 50, 3954), a formula with no fitted constant, on the binding and kinetic energies of Hartree–Fock orbitals from PySCF 2.15.1. Those are in def2-TZVP. The level with the largest share (96%) of the orbital that ωB97X-D3(BJ)'s ion lacks is moved to ωB97M-V's vertical ionisation energy, as is any that lies above that, and the others keep Hartree–Fock's energies, which are often too deep. The rates depend strongly on those levels, so they're rougher than the peak. It's the total over all the ions that a collision gives, but leaves out excitation followed by autoionisation. Orbitals of like energies are listed together. Atoms beyond Ne have that basis uncontracted, and SBKJC core potentials, after Huo and Kim (Chem. Phys. Lett. 319, 576). Ionisation from those cores is left out.", "on_G₀W₀'s_levels": "The same sum, on ωB97X-D3(BJ)'s orbitals in that basis, with their binding energies from PySCF's G₀W₀ (density-fitted, by analytic continuation), and with no level moved. Each estimates a band of the photoelectron spectrum, without spin–orbit coupling, though beyond about 20 eV a real band often breaks up into satellites. Levels that DFT puts deeper than 40 eV only keep DFT's energies, and are marked so. A level's make-up is Löwdin's, in the free atoms' orbitals.", "dipole_and_polarisability": "ωB97M-V without its VV10 term, in PySCF, with all electrons in x2c-TZVPPall and diffuse functions. The polarisability is the electronic part alone, from the dipole in small static fields."}, "checks_against_measurements": ["On 13 measured peak cross sections of main-group molecules (etchants, CO2 and halides of Si, Ga, Ge and Sn), BEB on Hartree–Fock's levels is off by a mean of 1.54 Å² (20.6%), and it misses the limits that were set beforehand (20% in values, 50% in their differences, and 85% of those with the right sign). Its mean signed error is -9.8%, and its largest is 3.71 Å². Its differences between related molecules are 38% off, and 10 of the 11 that are clearly not zero have the right sign. On those 13, BEB on G₀W₀'s levels is off by 22.7%, and misses the limits too. On 7 more (alcohols, oxides of nitrogen and C2H2), which are too few to judge, the two are off by 12.5% and 20.6%, or 16.1% and 19.5% with a rough value for SiMe4.", "The rates, and the cross sections away from the peak, aren't checked.", "On 240 measured photoelectron bands up to 20 eV, of 50 small closed-shell molecules with no metal (matched in order), G₀W₀ is off by a mean of 0.24 eV (1.6%) and at most 1.0 eV, which passes the limit of 3% that was set beforehand. On 58 measured first bands of closed shells, many with heavy atoms, G₀W₀ is off by a mean of 0.15 eV (1.3%) and at most 0.5 eV, which passes the limit of 3% that was set beforehand. Radicals' aren't checked.", "On 16 measured polarisabilities (of hydrides, halides, three metallocenes and OsO4), ωB97M-V is off by a mean of 0.31 Å³ (3.6%), which passes the limit of 6% that was set beforehand, as do its trends. Its mean signed error is -2.2%, and its largest is 0.93 Å³. Its differences between related molecules are 11% off, and 23 of the 23 that are clearly not zero have the right sign."], "vertical_ionisation_energy_eV": {"ωB97M-V": 10.95, "PBE0-D3(BJ)": 10.78, "r²SCAN-D4": 10.64, "B2GP-PLYP-D3(BJ)": 10.85, "CCSD(T)": 10.97}, "Hartree–Fock_orbitals_[binding_eV,kinetic_eV,electrons]": [[11.7, 40.8, 2, "moved to the ionisation energy"], [13.8, 32.1, 2], [13.9, 25.8, 2], [18.7, 44.6, 2], [20.4, 78.3, 2], [21.1, 76.1, 2], [24.9, 71.2, 2], [31.9, 21.8, 2], [46.7, 100.2, 2], [311.3, 436.7, 2], [718.0, 1013.4, 2]], "BEB_cross_section_Å²": {"12 eV": 0.0963, "15 eV": 0.516, "20 eV": 1.53, "30 eV": 3.26, "50 eV": 4.92, "70 eV": 5.43, "100 eV": 5.47, "200 eV": 4.56, "500 eV": 2.78, "1000 eV": 1.72}, "its_peak": {"eV": 86, "Å²": 5.51}, "BEB_rate_coefficient_for_Maxwellian_electrons_m³_per_s": {"kT = 2 eV": {"value": 7.4e-17, "with_the_methods'_highest_and_lowest_ionisation_energies": [7.4e-17, 8.6e-17]}, "kT = 3 eV": {"value": 7.3e-16, "with_the_methods'_highest_and_lowest_ionisation_energies": [7.2e-16, 8e-16]}, "kT = 5 eV": {"value": 5.5e-15, "with_the_methods'_highest_and_lowest_ionisation_energies": [5.5e-15, 5.8e-15]}, "kT = 10 eV": {"value": 3.2e-14, "with_the_methods'_highest_and_lowest_ionisation_energies": [3.2e-14, 3.3e-14]}}, "on_G₀W₀'s_levels": {"G₀W₀_levels_[binding_eV,kinetic_eV,electrons,make-up]": [[11.0, 44.9, 2, "34% C 2p, 28% C 2s"], [13.2, 34.2, 2, "83% Cl 3p"], [13.4, 29.0, 2, "86% Cl 3p"], [17.3, 53.5, 2, "35% F 2p, 31% Cl 3p"], [18.3, 75.7, 2, "82% F 2p"], [18.7, 65.2, 2, "63% F 2p"], [22.5, 72.7, 2, "55% F 2p"], [27.2, 22.2, 2, "69% Cl 3s"], [40.3, 100.0, 2, "76% F 2s"], [284.7, 435.9, 2, "100% C 1s", "DFT's"], [676.2, 1012.8, 2, "100% F 1s", "DFT's"]], "BEB_cross_section_Å²": {"12 eV": 0.0823, "15 eV": 0.569, "20 eV": 1.68, "30 eV": 3.59, "50 eV": 5.4, "70 eV": 5.93, "100 eV": 5.96, "200 eV": 4.95, "500 eV": 3.02, "1000 eV": 1.86}, "its_peak": {"eV": 85, "Å²": 6.01}, "BEB_rate_coefficient_for_Maxwellian_electrons_m³_per_s": {"kT = 2 eV": 7.7e-17, "kT = 3 eV": 7.8e-16, "kT = 5 eV": 6e-15, "kT = 10 eV": 3.5e-14}, "agreement": "Its first level, at 11.02 eV, is 1% above ωB97M-V's vertical ionisation energy. Its peak is 9% above that on Hartree–Fock's levels, and its rate at kT = 3 eV is 7% above theirs."}, "in_ωB97M-V": {"dipole_moment_D": 0.8, "mean_polarisability_Å³": 4.51}, "atoms_in_ωB97X-D3(BJ)_Å": "C 0.000 0.000 0.000; F 0.754 0.183 -1.040; Cl 0.860 -1.081 1.048", "run_times": ["ωB97X-D3(BJ) relaxations of a neutral species, with its vibrations, and its single points in four functionals and with spin–orbit coupling, and its ions at that structure, its Hartree–Fock orbitals and its dipole in small fields, in PySCF (3 atoms): 60 s on 4 vCPUs (AMD EPYC).", "ωB97X-D3(BJ) single points of a neutral and its cation, with the neutral's Hartree–Fock orbitals and G0W0 levels, in PySCF (3 atoms): 15 s on 4 vCPUs (AMD EPYC)."]}